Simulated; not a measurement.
{"formula": "Cr3CAs", "space_group": "Cmcm", "property": "surface energy and work function", "of": {"face": "(0 0 1)", "terminations": ["CrAs, with Cr at 1.41 Å beneath it as cut", "Cr, with C at 0.46 Å beneath it as cut"]}, "method": {"name": "r²SCAN on a slab", "program": "dft", "known_error": "In our r²SCAN tests on four faces of Fe and Ni, work functions were 0.25 to 1.0 eV too low, and Fe's mean surface energy matched measurement; other magnets' are untested."}, "notes": ["The slab was started in the crystal's magnetic order, and no other was tried at the face.", "The surface stress is rough: in our test on one face of a metal, it went from 0.8 to 1.9 N/m with the mesh and the thickness.", "The moments are sizes, for each element's outermost atoms, however deep those lie. Each is within a sphere whose radius is about 0.4 of its atom's shortest bond, so a change in that bond at the face changes the value by that alone.", "The cut breaks 29.8 Cr–Cr (2.81 to 2.89 Å), 17.9 Cr–As (2.60 to 2.68 Å) and 6.0 Cr–C (1.94 Å) bonds per nm², for the two new faces together.", "The slab's two sides differ, so its energy and stress are their means, and any pair of numbers is in the order of the terminations.", "The slab is bare and stoichiometric. A learned potential (PET-OMat) chose its cut and starting positions, from which r²SCAN relaxed it, with its middle held. A reconstruction may have been missed, and no other thickness was tried.", "The remaining notes are on the crystal's structure and ground state.", "r²SCAN puts the magnetic metals Cr, Fe and Co too low in energy beside many of their compounds, so one that has been made can seem unstable, most of all where that element is among its competing phases.", "r²SCAN can give a metal moments that are too large, or that the real one lacks, and can choose the wrong order.", "r²SCAN's large moments on Cr made several metals' volumes over 5% too large in our tests."], "caution": "The crystal's structure or ground state is in some doubt; see the notes after the results.", "structure": {"cell": {"a": 3.228, "b": 10.407, "c": 7.49}, "sites": [["Cr", "4c", 0, 0.0579, 0.25], ["Cr", "8f", 0, 0.3804, 0.0621], ["C", "4a", 0, 0, 0], ["As", "4c", 0, 0.7413, 0.25]], "relaxed_in": "r²SCAN", "starting_structure": "a calculated one from the Materials Project", "slab": {"atoms": 20, "thickness_A": 15.0, "surface_cell": {"a": 3.23, "b": 5.45, "gamma": 72.8}}}, "values": {"mean_surface_energy_J_per_m2": 1.75, "work_function_eV": [4.31, 4.3], "mean_tensile_surface_stress_averaged_over_directions_N_per_m": 1.9, "outer_atoms_move_out_from_slab_middle_A": [{"Cr": 0.02, "As": 0.09}, {"Cr": -0.14}], "moment_within_spheres_of_topmost_atoms_μB": [{"Cr": 2.85}, {"Cr": 2.68}], "their_moment_within_spheres_in_the_crystal_μB": [{"Cr": 2.11}, {"Cr": 2.53}]}, "ground_state": {"method": "r²SCAN", "program": "dft", "energy_above_hull_meV_per_atom": 57, "magnetic_order": "ferrimagnetic"}, "notes_on_the_results": {"notes": ["The remaining notes are on the crystal's structure and ground state.", "In its magnetic order, a distortion shifts atoms by up to 0.03 Å, which is averaged out in the structure that is given."]}, "run_times": {"this_property": ["The learned potential PET-OMat, first guess at the structure, which DFT may not use (10 atoms): 10 s on 4 vCPUs (AMD EPYC).", "The learned potential PET-OMat, screening and relaxations of candidate slabs, 3 runs (at most 96 atoms): from 43 s (1 face) to 4.7 min (14 faces) on 16 vCPUs (AMD EPYC), summing to 6.2 min.", "r²SCAN relaxation in a fixed cell, 3 runs (spin-polarised, cell with vacuum): from 2.3 min (20 atoms, 84 k-points, 6 steps) to 6.8 min (70 atoms, 20 k-points, 7 steps) on 16 vCPUs (AMD EPYC), summing to 13 min.", "r²SCAN single point, 5 runs (spin-polarised): from 58 s (10 atoms, 1,530 k-points) to 3.8 min (50 atoms, 64 k-points, cell with vacuum) on 16 vCPUs (AMD EPYC), summing to 11 min.", "r²SCAN single point (70 atoms, 48 k-points, spin-polarised, cell with vacuum): 4.6 min on 32 vCPUs (AMD EPYC).", "Together these used 11 vCPU-hours.", "These runs were for 3 cuts of its faces together."]}}